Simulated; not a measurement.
{"formula": "Y3FeCo8", "space_group": "R-3m", "property": "Bader charges", "method": {"name": "r²SCAN, with Bader's analysis of the density", "program": "our DFT code", "known_error": "In our tests on over 100 crystals, our DFT code's and VASP's mean charges of an element differed by 0.01 e in the median, and by about 0.3 e at most, in perchlorates, where our DFT code's match a calculation with all the electrons."}, "notes": ["Sites are numbered by element in the order of the structure's list, and are given only where an element's atoms differ by 0.05 e or more.", "A Bader charge is not an oxidation state: in a salt it's usually smaller, and in an alloy it also counts how the atoms share the space.", "Our own script averages the atoms' charges, and gives any maximum of the density on a bond between two like atoms of a non-metal or metalloid to those atoms.", "Electrons between the atoms, as in an electride, count as an atom's unless the density has a maximum there.", "The remaining notes are on the crystal's structure and ground state.", "r²SCAN puts the magnetic metals Cr, Fe and Co too low in energy beside many of their compounds, so one that has been made can seem unstable, most of all where that element is among its competing phases.", "r²SCAN can give a metal moments that are too large, or that the real one lacks, and can choose the wrong order."], "structure": {"cell": {"a": 5.085, "c": 23.713}, "sites": [["Y", "3a", 0, 0, 0], ["Y", "6c", 0, 0, 0.142], ["Fe", "3b", 0, 0, 0.5], ["Co", "6c", 0, 0, 0.3303], ["Co", "18h", 0.1691, 0.8309, 0.2528]], "relaxed_in": "r²SCAN", "starting_structure": "a calculated one from the Open Quantum Materials Database"}, "values": {"mean_charges_e": {"Y": 1.54, "Fe": -0.44, "Co": -0.52}, "charges_of_unlike_sites_e": {"Y1": 1.66, "Y2": 1.48, "Co1": -0.32, "Co2": -0.59}, "mean_basin_volumes_Å3": {"Y": 14.5, "Fe": 15.2, "Co": 14.8}}, "ground_state": {"method": "r²SCAN", "program": "our DFT code", "energy_above_hull_meV_per_atom": 60, "magnetic_order": "ferromagnetic"}, "run_times": {"this_property": ["Our DFT code, r²SCAN single point with Bader charges (12 atoms, 500 k-points, spin-polarised): 34 s on 16 vCPUs (AMD EPYC)."]}}